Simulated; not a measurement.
{"formula": "FeNb4Te4", "space_group": "Pbam", "property": "orbital make-up of the electronic states", "method": {"name": "r²SCAN+rVV10, with Löwdin's projections of the states", "program": "our DFT code", "known_error": "In our tests on 61 crystals, our DFT code and VASP agreed within 0.05 eV on a centre and 1 point on a share nine times in ten, but another choice of orbitals often changes a share by 10 to 60% of itself, and typically moves a centre by 0.1 eV, or by 0.3 for an early metal's d and 0.7 for a metal's p."}, "notes": ["Our DFT code projects the states on free atoms' orbitals, made orthogonal by Löwdin's method, and our own script averages over energy, so counts and shares are approximate.", "A shell's centre is the mean energy of the middle 80% of its filled states, over all its element's atoms, and its marks are the means around their 10% and 90% points. Its count includes its share of the bonds, so a formally empty shell has one too.", "Energies are from the Fermi level, and states are counted down to −12 eV, or −17 for Nb 4d, Te 5s and Te 5p. A shell may have gaps between its marks, so its centre is a mean and needn't be a level. Weight in a distant band can pull a mark far out, and the centre too.", "Densities of states are of both spins, and are converged to about 5%, except beside narrow peaks and in dips. Those at the Fermi level are averaged over about 0.1 eV, so beside a steep edge they take in its tail.", "The rest of the states lies in shells that aren't named, such as most elements' outer s, or in no orbital, as between the atoms. Most metals' empty p shells aren't projected on, so their neighbours' counts and shares take in part of that weight.", "These states are calculated without spin–orbit coupling, which would split Te 5p.", "The remaining notes are on the crystal's structure and ground state.", "r²SCAN+rVV10 can give a metal moments that are too large, or that the real one lacks, and can choose the wrong order."], "caution": "The crystal's structure or ground state is in some doubt; see the notes after the results.", "values": {"filled_shells": {"Fe 3d": {"electrons_per_atom": 6.7, "centre_eV": -2.76, "lower_mark_eV": -4.3, "upper_mark_eV": -1.1}, "Nb 4d": {"electrons_per_atom": 4.3, "centre_eV": -2.47, "lower_mark_eV": -5.5, "upper_mark_eV": -0.6}, "Te 5s": {"electrons_per_atom": 1.8, "centre_eV": -11.38, "lower_mark_eV": -12.0, "upper_mark_eV": -7.3}, "Te 5p": {"electrons_per_atom": 4.3, "centre_eV": -2.96, "lower_mark_eV": -4.8, "upper_mark_eV": -1.0}}, "states_at_the_fermi_level_per_eV_per_atom": 0.44, "mean_states_per_eV_per_atom_in_ranges_from_the_fermi_level": {"−1.5 to 0 eV": 0.75, "−0.3 to 0 eV": 0.47, "0 to 0.3 eV": 0.69, "0 to 1.5 eV": 0.64}, "shares_at_the_fermi_level_percent": {"Nb 4d": 69, "Fe 3d": 16, "Te 5p": 12, "Te 5s": 1, "the rest": 2}, "states_at_the_fermi_level_per_eV_per_atom_of_its_element": {"Fe 3d": 0.63, "Nb 4d": 0.69, "Te 5s": 0.006, "Te 5p": 0.12}}, "structure": {"cell": {"a": 10.615, "b": 18.381, "c": 4.803}, "sites": [["Fe", "4e", 0, 0, 0.25], ["Nb", "4g", 0.1046, 0.1117, 0], ["Nb", "4g", 0.1953, 0.939, 0], ["Nb", "4h", 0.0646, 0.8784, 0.5], ["Nb", "4h", 0.2127, 0.036, 0.5], ["Te", "4g", 0.1054, 0.7932, 0], ["Te", "4g", 0.142, 0.5628, 0], ["Te", "4h", 0.1682, 0.3972, 0.5], ["Te", "4h", 0.1755, 0.1884, 0.5]], "relaxed_in": "r²SCAN+rVV10", "starting_structure": "a calculated one from the Materials Project"}, "ground_state": {"method": "r²SCAN+rVV10", "program": "our DFT code", "energy_above_hull_meV_per_atom": 0, "magnetic_order": "ferromagnetic", "kind_of_order_is_decided_in_this_method": false}, "notes_on_the_results": {"notes": ["Within 1.5 eV of the Fermi level the density of states, per eV and atom and averaged over about 0.1 eV, is highest (1.20) at −1.05 eV. Within 1.5 eV of the Fermi level it is lowest (0.43) at −0.60 eV.", "The remaining notes are on the crystal's structure and ground state.", "The magnetic order is undecided, since the lowest states are too close to rank with confidence."]}, "run_times": {"this_property": ["Our DFT code, r²SCAN+rVV10 single point with density of states, 2 runs (36 atoms, 392-point k-mesh for the density of states, spin-polarised): 18 min (165 k-points) and 18 min (96 k-points) on 16 vCPUs (AMD EPYC)."]}}